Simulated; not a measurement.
{"formula": "K2BeVSe4", "space_group": "Fddd", "property": "plasma frequency and Fermi velocity", "method": {"name": "r²SCAN+rVV10", "program": "The DFT code and BoltzTraP2 26.3.1", "known_error": "In our tests on 28 metals, its plasma frequencies missed the measured ones by 13% in the median and were mostly too high, most of all in the magnets Fe and FeSn, at 1.7 and 2.6 times the measured."}, "notes": ["BoltzTraP2 interpolated the bands from 313 irreducible k-points. The sums over the Fermi surface are at 300 K, without spin–orbit coupling. The plasma frequency is Drude's, unscreened. All electrons are taken to have one mean free path λ, which isn't calculated. Correlations that make electrons heavier are left out.", "These are the figures of the magnetic order that is given, and can change much with that order.", "The remaining notes are on the crystal's structure and ground state.", "Without a U, r²SCAN+rVV10 can turn an insulating sulfide or selenide with moments into a metal, as r²SCAN did GaV₄S₈ in our tests, though most such metals had no gap in HSE06 either.", "r²SCAN+rVV10 can give a metal moments that are too large, or that the real one lacks, and can choose the wrong order."], "caution": "Some of these results are doubtful; see the notes after them.", "values": {"plasma_frequency_eV": 1.3, "rms_fermi_velocity_1e5_m_per_s": 2.39, "resistivity_times_mean_free_path_1e-16_ohm_m2": 72.0, "lowest_plasma_frequency_eV": 0.39, "highest_plasma_frequency_eV": 2.19, "resistivity_times_mean_free_path_along_best_axis_1e-16_ohm_m2": 25.9, "resistivity_times_mean_free_path_along_worst_axis_1e-16_ohm_m2": 660, "spin_polarisation_of_current_percent": 100}, "structure": {"origin_choice": 2, "cell": {"a": 5.594, "b": 13.135, "c": 23.367}, "sites": [["K", "16g", 0.125, 0.125, 0.305], ["Be", "8a", 0.125, 0.125, 0.125], ["V", "8b", 0.125, 0.125, 0.625], ["Se", "32h", 0.1134, 0.2773, 0.4297]], "relaxed_in": "r²SCAN+rVV10", "starting_structure": "a calculated one from the Alexandria database"}, "ground_state": {"method": "r²SCAN+rVV10", "program": "dft", "energy_above_hull_meV_per_atom": 54, "magnetic_order": "ferromagnetic", "kind_of_order_is_decided_in_this_method": false}, "notes_on_the_results": {"notes": ["The plasma frequency is 2.19 eV along a, 0.40 along c and 0.39 along b, with a root mean square of 1.30.", "The resistivity times λ is 25.9 × 10⁻¹⁶ Ω m² along a, 629 along b and 660 along c, with a harmonic mean of 72.0.", "The mean plasma frequency is 1.30 eV for the majority spin and 0.00 eV for the minority spin, which add in squares. In these sums the two spins have 0.31 and 0.00 states per eV and atom. With one relaxation time, the current's spin polarisation is 100%, in favour of the majority spin.", "Its free electrons move almost only along one direction. Such a metal often opens a gap by a Peierls distortion, which needs a larger cell or less symmetry than the relaxation allows.", "The remaining notes are on the crystal's structure and ground state.", "The magnetic order is undecided, since the lowest states are too close to rank with confidence."]}, "run_times": {"this_property": ["r²SCAN+rVV10 single point with band energies, 5 runs (16 atoms, 240 k-points, spin-polarised): from 63 s (bands at 48 k-points) to 1.8 min (bands at 320 k-points) on 16 vCPUs (Intel Xeon), summing to 7.1 min.", "BoltzTraP2, band interpolation and Boltzmann transport, 3 runs (16 atoms, 4 bands): from 2 s (313 irreducible k-points) to 3 s (112 irreducible k-points) on 4 vCPUs (AMD EPYC), summing to 8 s.", "Together these used 1.9 vCPU-hours."]}}